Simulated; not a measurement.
{"formula": "Li4AgNp3Se8", "space_group": "R-3m", "property": "orbital make-up of the electronic states", "method": {"name": "r²SCAN, with Löwdin's projections of the states", "program": "our DFT code", "known_error": "In our tests on 61 crystals, our DFT code and VASP agreed within 0.05 eV on a centre and 1 point on a share nine times in ten, but another choice of orbitals often changes a share by 10 to 60% of itself, and typically moves a centre by 0.1 eV, or by 0.3 for an early metal's d and 0.7 for a metal's p."}, "notes": ["Our DFT code projects the states on free atoms' orbitals, made orthogonal by Löwdin's method, and our own script averages over energy, so counts and shares are approximate.", "A shell's centre is the mean energy of the middle 80% of its filled states, over all its element's atoms, and its marks are the means around their 10% and 90% points. Its count includes its share of the bonds, so a formally empty shell has one too.", "Energies are from the Fermi level, and states are counted down to −12 eV, or −17 for Np 6d and Se 4p. A shell may have gaps between its marks, so its centre is a mean and needn't be a level. Weight in a distant band can pull a mark far out, and the centre too.", "In reality the 5f states of Np are much changed by spin–orbit coupling and by correlation, which are left out, so their figures are only a rough guide.", "Densities of states are of both spins, and are converged to about 5%, except beside narrow peaks and in dips. Those at the Fermi level are averaged over about 0.1 eV, so beside a steep edge they take in its tail.", "The rest of the states lies in shells that aren't named, such as most elements' outer s, or in no orbital, as between the atoms. Most metals' empty p shells aren't projected on, so their neighbours' counts and shares take in part of that weight.", "The d shell of Np is wide enough to take in part of the neighbours' states, so its weight in the filled states and at the Fermi level can be too high.", "These states are calculated without spin–orbit coupling, which would split Se 4p.", "The remaining notes are on the crystal's structure and ground state.", "A partly filled 5f shell has several states in r²SCAN, and a calculation can end in one that is up to 0.1 eV per atom above the lowest, with another gap and another ranking of the magnetic orders.", "The ground state's moments on neptunium are the spins alone, without the orbital moments that spin–orbit coupling brings. The real moments on neptunium, and their order, may be quite different, or they may vanish.", "r²SCAN puts the filled 5f levels of neptunium too high and the empty ones too low, which can close a gap, and then makes its magnetic order unreliable.", "r²SCAN can give a metal moments that are too large, or that the real one lacks, and can choose the wrong order."], "caution": "The crystal's structure or ground state is in some doubt; see the notes after the results.", "structure": {"cell": {"a": 8.162, "c": 19.453}, "sites": [["Li", "3a", 0, 0, 0], ["Li", "9e", 0.5, 0, 0], ["Ag", "3b", 0, 0, 0.5], ["Np", "9d", 0.5, 0, 0.5], ["Se", "6c", 0, 0, 0.2534], ["Se", "18h", 0.164, 0.836, 0.0823]], "relaxed_in": "r²SCAN", "starting_structure": "a calculated one from the Alexandria database"}, "values": {"filled_shells": {"Ag 4d": {"electrons_per_atom": 9.8, "centre_eV": -3.52, "lower_mark_eV": -4.2, "upper_mark_eV": -1.9}, "Np 6d": {"electrons_per_atom": 2.2, "centre_eV": null, "lower_mark_eV": null, "upper_mark_eV": -1.8}, "Np 5f": {"electrons_per_atom": 4.0, "centre_eV": -1.09, "lower_mark_eV": -2.3, "upper_mark_eV": -0.4}, "Se 4p": {"electrons_per_atom": 4.7, "centre_eV": -2.66, "lower_mark_eV": -4.1, "upper_mark_eV": -1.2}}, "states_at_the_fermi_level_per_eV_per_atom": 0.23, "mean_states_per_eV_per_atom_in_ranges_from_the_fermi_level": {"−1.5 to 0 eV": 0.64, "−0.3 to 0 eV": 0.27, "0 to 0.3 eV": 0.23, "0 to 1.5 eV": 0.48}, "shares_at_the_fermi_level_percent": {"Np 5f": 54, "Se 4p": 35, "Ag 4d": 5, "Np 6d": 3, "the rest": 2}, "states_at_the_fermi_level_per_eV_per_atom_of_its_element": {"Ag 4d": 0.19, "Np 6d": 0.042, "Np 5f": 0.66, "Se 4p": 0.16}}, "ground_state": {"method": "r²SCAN", "program": "our DFT code", "energy_above_hull_meV_per_atom": 24, "magnetic_order": "ferromagnetic", "kind_of_order_is_decided_in_this_method": false}, "notes_on_the_results": {"notes": ["Part of Np 6d lies far down, among the s bands, which pull its lower mark down to −12.7 eV, and can pull its centre too, which comes out at −4.28 eV, so neither is given as a value.", "Within 1.5 eV of the Fermi level the density of states, per eV and atom and averaged over about 0.1 eV, is highest (1.12) at +1.30 eV. Unaveraged, it is under 0.002, as in a gap or a very light band, from about +0.87 to +1.07 eV.", "The remaining notes are on the crystal's structure and ground state.", "A distortion to a lower symmetry strains the crystal by up to 0.4% and shifts atoms by up to 0.06 Å, which is averaged out in the structure that is given.", "Spin–orbit coupling takes the ground state's density of states at the Fermi level from 0.23 to 0.40 per eV per atom."]}, "run_times": {"this_property": ["Our DFT code, r²SCAN single point with density of states, with its SCF unconverged (32 atoms, 75 k-points, 500-point k-mesh for the density of states, spin-polarised): 14 min on 16 vCPUs (Intel Xeon).", "Our DFT code, r²SCAN single point with density of states (32 atoms, 75 k-points, 500-point k-mesh for the density of states, spin-polarised): 11 min on 32 vCPUs (AMD EPYC).", "Together these used 9.3 vCPU-hours."]}}